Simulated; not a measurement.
{"formula": "Tl2AgCrS4", "space_group": "C2/c", "property": "band gap", "method": {"name": "HSE06, without phonons or spin–orbit coupling", "program": "dft", "known_error": "In our tests on 44 magnetic insulators of 3d metals, HSE06 missed the measured gap, mostly an edge of absorption, by 0.7 eV on average, and was usually too wide."}, "notes": ["The least direct gap is taken within one spin.", "Spin–orbit coupling, which is left out, may narrow or close this gap.", "In our tests on 202 insulators with thallium, it took 0.15 eV off the gap in the median, and up to 1.0.", "HSE06's band edges were sought on its k-mesh, at points where the ground state's bands lie at or near their edges, and where its own levels pointed to a narrower gap. So a place that symmetry doesn't fix is usually taken from those bands, and is only rough.", "HSE06 can open a false gap in a magnetic chalcogenide, pnictide or intermetallic compound of V, Cr, Fe, Co or Ni that is really a metal, or make a real gap far too wide: in one of our tests three times the measured one.", "HSE06 with spin–orbit coupling isn't set up here for magnets.", "Coordinates of k are in the reciprocal axes of the conventional cell.", "The remaining notes are on the crystal's structure and ground state.", "Without a U, r²SCAN+rVV10 can turn an insulating sulfide or selenide with moments into a metal, as r²SCAN did GaV₄S₈ in our tests, though most such metals had no gap in HSE06 either.", "r²SCAN+rVV10 can give a metal moments that are too large, or that the real one lacks, and can choose the wrong order."], "values": {"band_gap_eV": 0.23, "gap_type": "indirect", "valence_top_at": "near k = (0.3, 0.49, −0.5)", "conduction_bottom_at": "Γ", "least_direct_gap_eV": 0.69, "least_direct_gap_at": "near k = (0.17, 0.49, 0.19)", "band_gap_with_spin_orbit_eV": null}, "structure": {"cell": {"a": 12.716, "b": 5.844, "c": 11.915, "beta": 117.54}, "sites": [["Tl", "8f", 0.1932, 0.0937, 0.1084], ["Ag", "4e", 0, 0.4055, 0.25], ["Cr", "4e", 0, 0.9042, 0.25], ["S", "8f", 0.0247, 0.2916, 0.6123], ["S", "8f", 0.1581, 0.1017, 0.3514]], "relaxed_in": "r²SCAN+rVV10", "starting_structure": "a calculated one from the Alexandria database"}, "ground_state": {"method": "r²SCAN+rVV10", "program": "dft", "energy_above_hull_meV_per_atom": 87, "band_gap_eV": 0.0, "band_gap_with_spin_orbit_eV": 0.0, "magnetic_order": "ferromagnetic"}, "notes_on_the_results": {"notes": ["Both edges belong to the majority spin.", "The remaining notes are on the crystal's structure and ground state.", "The crystal's relaxation began in space group Fddd with 16 atoms in the primitive cell, and didn't keep that symmetry."]}, "run_times": {"this_property": ["HSE06 single point with band energies, 4 runs (16 atoms, 50 k-points, spin-polarised): from 49 s (bands at 7 k-points) to 81 s (bands at 8 k-points) on 32 vCPUs, summing to 4.3 min.", "PBEsol+U single point, 4 runs (16 atoms, 15 k-points, spin-polarised): 13 to 32 s each on 4 vCPUs (Intel Xeon), summing to 91 s.", "PBEsol+U search for the lowest filling of the orbitals (16 atoms, 15 k-points, spin-polarised, light settings): 2.3 min on 4 vCPUs (Intel Xeon).", "Together these used 2.5 vCPU-hours."]}}